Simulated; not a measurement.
{"formula": "Y2Pt4InAl", "space_group": "P-3m1", "property": "Bader charges", "method": {"name": "r²SCAN, with Bader's analysis of the density", "program": "our DFT code", "known_error": "In our tests on over 100 crystals, our DFT code's and VASP's mean charges of an element differed by 0.01 e in the median, and by about 0.3 e at most, in perchlorates, where our DFT code's match a calculation with all the electrons."}, "notes": ["Sites are numbered by element in the order of the structure's list, and are given only where an element's atoms differ by 0.05 e or more.", "A Bader charge is not an oxidation state: in a salt it's usually smaller, and in an alloy it also counts how the atoms share the space.", "Our own script averages the atoms' charges, and gives any maximum of the density on a bond between two like atoms of a non-metal or metalloid to those atoms.", "Electrons between the atoms, as in an electride, count as an atom's unless the density has a maximum there.", "The values leave out spin–orbit coupling."], "structure": {"cell": {"a": 4.428, "c": 9.164}, "sites": [["Y", "2d", "1/3", "2/3", 0.2539], ["Pt", "2d", "1/3", "2/3", 0.58], ["Pt", "2d", "1/3", "2/3", 0.9036], ["In", "1a", 0, 0, 0], ["Al", "1b", 0, 0, 0.5]], "relaxed_in": "r²SCAN", "starting_structure": "a calculated one from the Open Quantum Materials Database"}, "values": {"mean_charges_e": {"Y": 1.82, "Pt": -1.52, "In": 0.66, "Al": 1.78}, "charges_of_unlike_sites_e": {"Pt1": -1.78, "Pt2": -1.26}, "mean_basin_volumes_Å3": {"Y": 14.3, "Pt": 25.3, "In": 17.2, "Al": 8.5}}, "ground_state": {"method": "r²SCAN", "program": "our DFT code", "energy_above_hull_meV_per_atom": 42, "magnetic_order": "none"}, "run_times": {"this_property": ["Our DFT code, r²SCAN single point with Bader charges (8 atoms, 726 k-points): 19 s on 4 vCPUs (AMD EPYC)."]}}